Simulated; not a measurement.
{"formula": "FeCoRhPt", "space_group": "I-4m2", "property": "magnetic ground state among collinear orders", "method": {"name": "r²SCAN", "program": "dft", "known_error": "On metals of V to Ni other than oxides and halides in our tests, it told rightly whether a magnet has a net moment or is an antiferromagnet in 82 of 96, made strong magnets' net moments 14% too large on average, and gave moments to 13 of 22 that have no magnetic order. Its competing phases and elements may have used any of our builds. Put on one zero, their energies agreed within 0.13 meV per atom in nine of ten, but about one magnetic run in fifty ended in another state."}, "notes": ["The moments are spins alone, and a site's is that within a sphere whose radius is about 0.4 of its atom's shortest bond.", "The values with spin–orbit coupling rest on a further run, with no atom moved and the spins started along c. All the others leave it out.", "Moments that are too large can reverse the polarisation's sign, as they do in iron.", "r²SCAN puts the magnetic metals Cr, Fe and Co too low in energy beside many of their compounds, so one that has been made can seem unstable, most of all where that element is among its competing phases.", "In our tests r²SCAN made most magnetic metals' net moments too large, a few by over half. A weak moment can be several times too large, and even a large one may not be real.", "The magnetic orders were compared without spin–orbit coupling, which is strong on Rh, and can change which is lowest."], "caution": "Some of these results are doubtful; see the notes after them.", "values": {"magnetic_order": "ferromagnetic", "kind_of_order_is_decided_in_this_method": true, "net_moment_μB_per_formula_unit": 6.58, "magnetisation_T": 1.44, "site_moments_μB": {"Fe": 3.33, "Co": 2.25, "Rh": 0.83, "Pt": 0.43}, "spin_polarisation_at_fermi_level_percent": -45, "with_spin_orbit": {"sizes_of_spin_moments_μB": {"Fe": 3.32, "Co": 2.24, "Rh": 0.82, "Pt": 0.42}, "net_spin_moment_μB_per_formula_unit": 6.54}, "without_it_on_the_same_k_points": {"sizes_of_spin_moments_μB": {"Fe": 3.33, "Co": 2.25, "Rh": 0.83, "Pt": 0.42}, "net_spin_moment_μB_per_formula_unit": 6.58}, "list_of_orders": [{"order": "parallel spins", "energy_meV_per_magnetic_atom": 0}, {"order": "spins opposed in half of the Co–Fe pairs at 2.73 Å, none at 3.57 Å and all of the Fe–Fe pairs at 3.86 Å", "energy_meV_per_magnetic_atom": 13.3}, {"order": "spins opposed in none of the Co–Fe pairs at 2.73 Å, all at 3.57 Å and none of the Fe–Fe pairs at 3.86 Å", "energy_meV_per_magnetic_atom": 17.2}, {"order": "Co opposed to Fe (spins opposed in all of the Co–Fe pairs at 2.73 Å, all at 3.57 Å and none of the Fe–Fe pairs at 3.86 Å)", "energy_meV_per_magnetic_atom": 118}]}, "structure": {"cell": {"a": 3.866, "c": 7.145}, "sites": [["Fe", "2a", 0, 0, 0], ["Co", "2b", 0, 0, 0.5], ["Rh", "2c", 0, 0.5, 0.25], ["Pt", "2d", 0, 0.5, 0.75]], "relaxed_in": "r²SCAN", "starting_structure": "a calculated one from the Alexandria database"}, "ground_state": {"method": "r²SCAN", "program": "dft", "energy_above_hull_meV_per_atom": 32}, "notes_on_the_results": {"notes": ["By their coarse meshes of k-points, the list's energies can be several meV off.", "The polarisation is averaged over about 0.1 eV, and is negative since it favours the minority spin.", "This is the lowest state found from 13 collinear starts. The list's distances and energies, per Fe or Co atom, are from rougher runs with fewer k-points, on the structure relaxed from parallel spins. With the two compared states relaxed and with the full k-points, the best other state lies 6.0 meV per Fe or Co atom higher. The list leaves out further states, from +28 up."]}}